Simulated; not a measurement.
{"formula": "C18H18CoN4O6", "space_group": "P-1", "property": "band gap", "method": {"name": "HSE06, without phonons or spin–orbit coupling", "program": "dft", "known_error": "In our tests on 44 magnetic insulators of 3d metals, HSE06 missed the measured gap, mostly an edge of absorption, by 0.7 eV on average, and was usually too wide."}, "notes": ["Excitations within a partly filled d shell can absorb light far below this gap.", "Coordinates of k are in the reciprocal axes of the conventional cell.", "The remaining notes are on the crystal's structure and ground state.", "r²SCAN+rVV10 can choose the wrong magnetic order, or give one to a crystal that really has none."], "caution": "The crystal's structure or ground state is in some doubt; see the notes after the results.", "structure": {"cell": {"a": 6.924, "b": 8.491, "c": 8.762, "alpha": 100.28, "beta": 114.08, "gamma": 102.63}, "sites": [["N", "2i", 0.1316, 0.9855, 0.2565], ["N", "2i", 0.2677, 0.0646, 0.5462], ["H", "2i", 0.073, 0.6468, 0.0837], ["H", "2i", 0.1727, 0.4465, 0.2542], ["H", "2i", 0.1775, 0.2336, 0.3963], ["H", "2i", 0.2839, 0.9818, 0.9103], ["H", "2i", 0.3189, 0.1364, 0.6712], ["H", "2i", 0.3195, 0.8428, 1.0048], ["H", "2i", 0.3297, 0.5375, 0.5772], ["H", "2i", 0.3889, 0.8287, 0.7381], ["H", "2i", 0.405, 0.5452, 0.1263], ["Co", "1a", 0, 0, 0], ["C", "2i", 0.1399, 0.6853, 0.2249], ["C", "2i", 0.1712, 0.8492, 0.3156], ["C", "2i", 0.1908, 0.1096, 0.3979], ["C", "2i", 0.1959, 0.5747, 0.3218], ["C", "2i", 0.2579, 0.8981, 0.4992], ["C", "2i", 0.2842, 0.6261, 0.5049], ["C", "2i", 0.3176, 0.7888, 0.597], ["C", "2i", 0.3515, 0.2809, 1.0027], ["C", "2i", 0.4417, 0.4658, 0.0373], ["O", "2i", 0.2035, 0.8824, 0.9305], ["O", "2i", 0.233, 0.2349, 0.0743], ["O", "2i", 0.3966, 0.1801, 0.9057]], "relaxed_in": "r²SCAN+rVV10", "starting_structure": "a measured one from the Crystallography Open Database"}, "values": {"band_gap_eV": 3.17, "gap_type": "direct", "valence_top_at": "zone-boundary point k = (0.5, −0.5, 0)", "conduction_bottom_at": "zone-boundary point k = (0.5, −0.5, 0)", "least_direct_gap_eV": 3.17}, "ground_state": {"method": "r²SCAN+rVV10", "program": "dft", "energy_above_hull_meV_per_atom": 161, "band_gap_eV": 1.35, "magnetic_order": "ferromagnetic", "kind_of_order_is_decided_in_this_method": false}, "notes_on_the_results": {"notes": ["Both edges belong to the minority spin.", "The remaining notes are on the crystal's structure and ground state.", "The magnetic order is undecided, since the lowest states are too close to rank with confidence."]}, "run_times": {"this_property": ["HSE06 single point with band energies (47 atoms, 3×3×3 k-mesh, bands at 7 k-points, spin-polarised): 92 s on 32 vCPUs (AMD EPYC)."]}}